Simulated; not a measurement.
{"formula": "CeEuN2", "space_group": "R-3m", "property": "relaxed structure and formation energy", "method": {"name": "r²SCAN", "program": "dft", "known_error": "On compounds other than oxides and halides in our tests, it missed measured formation enthalpies by 0.06 eV per atom and volumes by 1.6% on average. Its competing phases and elements may have used any of our builds. Put on one zero, their energies agreed within 0.13 meV per atom in nine of ten, but about one magnetic run in fifty ended in another state."}, "notes": ["A learned potential took the relaxation's first steps, and DFT finished it. No distortion of lower symmetry was looked for, except any that an order of spins or orbitals brings, so the crystal may be unstable against one.", "The hull is built from a list of measured and predicted phases of these elements, in the same method. Most of those were relaxed by a learned potential and then loosely by DFT, which in a few left the potential's cell as it was.", "r²SCAN leaves the 4f electron of trivalent Ce at the Fermi level, which can make an insulator a metal. A partly filled 4f shell has several states in r²SCAN, and a calculation can end in one that is up to 0.1 eV per atom above the lowest. r²SCAN can make the volume of a compound of divalent Eu 5% too small.", "r²SCAN can choose the wrong magnetic order in a metal."], "caution": "Some of these results are doubtful; see the notes after them.", "structure": {"cell": {"a": 3.596, "c": 17.54}, "sites": [["Ce", "3a", 0, 0, 0], ["Eu", "3b", 0, 0, 0.5], ["N", "6c", 0, 0, 0.2586]], "relaxed_in": "r²SCAN", "before_relaxation": {"source": "a calculated one from the Alexandria database", "space_group": "R-3m", "cell": {"a": 3.612, "c": 17.59}, "sites": [["Ce", "3a", 0, 0, 0], ["Eu", "3b", 0, 0, 0.5], ["N", "6c", 0, 0, 0.2593]]}}, "values": {"formation_energy_eV_per_atom": -1.516, "energy_above_hull_meV_per_atom": 0, "cohesive_energy_eV_per_atom": 5.45, "band_gap_eV": 0.0, "states_at_fermi_level_per_eV_per_atom": 0.76, "unenhanced_sommerfeld_coefficient_mJ_per_K2_per_mol_of_atoms": 1.8, "density_g_per_cm3": 8.12, "volume_Å3_per_atom": 16.37, "magnetic_order": "ferromagnetic", "kind_of_order_is_decided_in_this_method": true, "net_moment_μB_per_formula_unit": 7.0, "dimensions_of_bonding": 3, "is_polar": false, "nearest_neighbours_Å": {"Ce–N": 2.46, "Eu–N": 2.63}, "neighbours": {"Ce": "6 N at 2.46 Å, 6 Eu at 3.59 Å and 6 Ce at 3.60 Å [CeN₆ octahedron, angles 86 to 94°]", "Eu": "6 N at 2.63 Å, 6 Ce at 3.59 Å and 6 Eu at 3.60 Å [EuN₆ octahedron, angles 86 to 94°]", "N": "3 Ce at 2.46 Å and 3 Eu at 2.63 Å"}, "lowest_mixture_of_other_formulas": [{"formula": "Ce3Eu5N8", "space_group": "R-3m", "share_of_atoms": 0.8, "formation_energy_eV_per_atom": -1.439, "structure_is_by_analogy": true}, {"formula": "CeN", "space_group": "Fm-3m", "share_of_atoms": 0.2, "formation_energy_eV_per_atom": -1.7, "structure_is_from": "the Materials Project"}], "energy_above_that_mixture_meV_per_atom": -25}, "notes_on_the_results": {"notes": ["The states at the Fermi level are averaged over about 0.1 eV. Its bands overlap so little that this average may be what gives it most of them, so they and the Sommerfeld coefficient are only rough.", "Through its 6 N, Ce shares edges with 6 Ce and 6 Eu, and corners with 6 Eu. Through its 6 N, Eu shares edges with 6 Ce and 6 Eu, and corners with 6 Ce.", "The formation energy is relative to fcc Ce, distorted bcc Eu (antiferromagnetic in r²SCAN) and N₂ molecules.", "Another structure of this formula, one built by analogy with a form of BaCeN₂, in space group P6_3/mmc, lies 14 meV per atom above the crystal.", "The relaxed crystal is itself among the listed phases, one built by analogy with a form of SrCeN₂.", "Any gap is under 0.05 eV, as the valence and conduction bands touch or nearly do. r²SCAN puts europium's filled 4f states too high, which often closes a gap, and then makes its magnetic order unreliable. In that functional the crystal's electrons nearly fill whole bands, so the real one may well be a semiconductor."]}, "run_times": {"relaxation_and_ground_state": ["The learned potential PET-OMat, first guess at the structure, which DFT may not use (4 atoms): 7 s on 4 vCPUs (Intel Xeon).", "r²SCAN single point, 13 runs (spin-polarised): from 7 s (4 atoms, 196 k-points) to 38 s (8 atoms, 256 k-points, light settings) on 4 vCPUs (Intel Xeon), summing to 3.1 min.", "r²SCAN single point, 4 runs (spin-polarised): from 14 s (16 atoms, 128 k-points, light settings) to 48 s (16 atoms, 400 k-points, light settings) on 16 vCPUs (Intel Xeon), summing to 1.8 min.", "r²SCAN relaxation, 2 runs (4 atoms, spin-polarised): 11 s (784 k-points, 6 steps) and 26 s (4,000 k-points, 4 steps) on 16 vCPUs (Intel Xeon).", "r²SCAN single point with band energies, 2 runs (4 atoms, 4,000 k-points, spin-polarised): 15 s (bands at 300 k-points) and 19 s (bands at 5 k-points) on 16 vCPUs (Intel Xeon).", "Together these used 61 vCPU-minutes."]}}